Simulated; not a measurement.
{"formula": "Ba2Ag4Ga3Sn", "space_group": "P-4m2", "property": "Bader charges", "method": {"name": "r²SCAN, with Bader's analysis of the density", "program": "our DFT code", "known_error": "In our tests on over 100 crystals, our DFT code's and VASP's mean charges of an element differed by 0.01 e in the median, and by about 0.3 e at most, in perchlorates, where our DFT code's match a calculation with all the electrons."}, "notes": ["Sites are numbered by element in the order of the structure's list, and are given only where an element's atoms differ by 0.05 e or more.", "A Bader charge is not an oxidation state: in a salt it's usually smaller, and in an alloy it also counts how the atoms share the space.", "Our own script averages the atoms' charges, and gives any maximum of the density on a bond between two like atoms of a non-metal or metalloid to those atoms.", "Electrons between the atoms, as in an electride, count as an atom's unless the density has a maximum there.", "The values leave out spin–orbit coupling."], "values": {"mean_charges_e": {"Ba": 1.28, "Ag": -0.56, "Ga": -0.06, "Sn": -0.14}, "charges_of_unlike_sites_e": {"Ag1": -0.51, "Ag2": -0.51, "Ag3": -0.61}, "mean_basin_volumes_Å3": {"Ba": 27.0, "Ag": 24.4, "Ga": 21.3, "Sn": 27.2}}, "structure": {"cell": {"a": 4.715, "c": 10.927}, "sites": [["Ba", "2g", 0, 0.5, 0.2459], ["Ag", "1a", 0, 0, 0], ["Ag", "1b", 0.5, 0.5, 0], ["Ag", "2g", 0, 0.5, 0.6412], ["Ga", "1c", 0.5, 0.5, 0.5], ["Ga", "2g", 0, 0.5, 0.8873], ["Sn", "1d", 0, 0, 0.5]], "relaxed_in": "r²SCAN", "starting_structure": "a calculated one from the Alexandria database"}, "ground_state": {"method": "r²SCAN", "program": "our DFT code", "energy_above_hull_meV_per_atom": 72, "magnetic_order": "none"}, "run_times": {"this_property": ["Our DFT code, r²SCAN single point with Bader charges (10 atoms, 384 k-points): 47 s on 4 vCPUs (AMD EPYC)."]}}